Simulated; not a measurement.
{"formula": "Na3Dy2AcTe6", "space_group": "C2/m", "property": "refractive index and optical absorption", "method": {"name": "r²SCAN+rVV10 by independent particles, moved to HSE06's gap, without excitons, local fields, phonons or spin–orbit coupling", "program": "our DFT code", "known_error": "We have no test with 4f electrons held in the core, and in our tests on 54 other crystals with direct gaps over 1.2 eV, it missed the refractive index measured below the gap by 3% on average."}, "notes": ["If p, d or f levels of Te form a band edge, spin–orbit coupling mixes them, which can brighten a weak or forbidden transition, though not one that parity forbids. The 4f electrons of Dy are held in the core, so every transition from or to them is missing, and the real crystal can absorb light below these onsets.", "The onsets share the error of HSE06's gap. In our tests on six semiconductors with 4f electrons in the core, HSE06's gap was narrower than the measured one, mostly an edge of absorption, by 0.35 eV on average and by up to 0.6.", "Coordinates of k are in the reciprocal axes of the conventional cell.", "The remaining notes are on the crystal's structure and ground state.", "Dy is calculated as trivalent, with its 4f electrons held in the core, so their moment and levels are left out. Its PAW file is pslibrary's, regenerated with an added f projector that was set by agreement with VASP.", "The gap in r²SCAN+rVV10 is typically 20 to 30% too narrow, by our tests.", "With spin–orbit coupling a gap in r²SCAN+rVV10 is usually too narrow, so it needn't be nearer the real one than the gap without.", "The ground state's values with spin–orbit coupling are our DFT code's without it, plus the changes that VASP finds in r²SCAN, since our DFT code can't add it with our PAW files that hold 4f electrons in the core."], "caution": "Some of these results are doubtful; see the notes after them.", "values": {"refractive_index_at_long_wavelengths": 2.57, "electronic_permittivity": 6.58, "refractive_index_at_589_nm": 2.86, "refractive_index_at_589_nm_by_polarisation": {"perpendicular to the ab plane": 2.7, "along b": 2.93, "along a": 2.94}, "birefringence_at_long_wavelengths": 0.141, "birefringence_at_589_nm": 0.237, "abbe_number": null, "onset_of_direct_absorption_at_1_per_μm_eV": 2.77, "onset_above_band_gap_eV": 0.77, "onset_of_direct_absorption_at_10_per_μm_eV": 2.97, "direct_absorption_at_589_nm_per_μm": 0, "efficiency_of_an_ideal_solar_cell_0.5_μm_thick_by_direct_absorption_percent": 6.1}, "structure": {"cell": {"a": 7.812, "b": 13.54, "c": 7.878, "beta": 109.45}, "sites": [["Na", "2a", 0, 0, 0], ["Na", "4g", 0, 0.3387, 0], ["Dy", "4h", 0, 0.1676, 0.5], ["Ac", "2d", 0, 0.5, 0.5], ["Te", "4i", 0.2278, 0, 0.7404], ["Te", "8j", 0.243, 0.1762, 0.2594]], "relaxed_in": "r²SCAN+rVV10", "starting_structure": "a calculated one from the Alexandria database"}, "ground_state": {"method": "r²SCAN+rVV10", "program": "our DFT code", "energy_above_hull_meV_per_atom": 12, "magnetic_order_without_4f_moments": "none"}, "notes_on_the_results": {"notes": ["Every transition is moved up by 0.36 eV, which makes the least direct gap 2.47 eV, as in HSE06. The band gap in HSE06 is 2.01 eV, and without phonons nothing is absorbed between the two.", "The transition across r²SCAN+rVV10's least direct gap, at a point near k = (0, 0.79, 0), is weak: its Kane energy 2|p|²/m is 0.01 eV, as a mean over polarisations. The first transition at that point whose mean Kane energy is 1 eV or more lies 0.67 eV higher.", "Direct absorption that is under 1 per μm, but can still matter in a thick piece, begins at the least direct gap of 2.47 eV.", "The polarisations' onsets lie close together: their spread, from where one reaches 1 per μm to where all do, is 0.05 eV.", "Up to 9 eV, the mean ε₂, smoothed by 0.1 eV, has peaks of 12 at 3.3 eV and 11 at 5.4 eV.", "The mean index rises by 0.3485 from 656 to 486 nm, for an Abbe number of 5.3, which doesn't count, since the crystal absorbs at or near those wavelengths.", "Sunlight (AM1.5G) offers 14.5 mA/cm² above the band gap of 2.01 eV, of which a film 500 nm thick on a mirror, with no reflection at its front, absorbs 3.9 by direct transitions. With only the radiative loss of a perfect absorber with that gap, a film's efficiency would be 6.1%. With so indirect a gap a real film also absorbs with a phonon's help, as silicon does, and could be far more efficient.", "Spin–orbit coupling, which is left out, narrows the least direct gap by an estimated 0.14 eV, and may move the onsets by as much.", "The remaining notes are on the crystal's structure and ground state.", "The ground state's band edges weren't searched for again with spin–orbit coupling, so its gap with that may be too wide."]}, "run_times": {"this_property": ["Our DFT code, HSE06 single point with band energies (12 atoms, 3×3×3 k-mesh, bands at 7 k-points): 5.0 min on 32 vCPUs (Intel Xeon).", "Our DFT code, r²SCAN+rVV10 single point with independent-particle optics, 2 runs (12 atoms, 36 k-points): 1.8 min (1 k-point for the optics, 46 empty bands) and 25 min (90 empty bands, k·p interpolation between the k-points) on 4 vCPUs (Intel Xeon).", "Together these used 4.5 vCPU-hours."]}}